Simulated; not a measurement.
{"formula": "K2HgReCl8", "space_group": "P2/m", "property": "relaxed structure and formation energy", "method": {"name": "r²SCAN+rVV10", "program": "dft"}, "notes": ["A learned potential took the relaxation's first steps, and DFT finished it. No distortion of lower symmetry was looked for, except any that an order of spins or orbitals brings, so the crystal may be unstable against one.", "The values with spin–orbit coupling rest on a further run, with no atom moved and the spins started along c. All the others leave it out.", "The hull is built from a list of measured and predicted phases of these elements, in the same method. Most of those were relaxed by a learned potential and then loosely by DFT, which in a few left the potential's cell as it was.", "In our tests the cohesive energies of 22 transition metals missed by 0.4 eV per atom on average, and a compound carries its elements' errors in proportion.", "A label such as Cl1 counts that element's sites, in the structure's order.", "The formation energy is relative to bcc K, solid Hg, hcp Re and Cl₂ molecules.", "Our list of phases has no other structure of this formula, so none was compared.", "Its gap is called direct or indirect in the zone of the magnetic cell, which is twice as large as the crystal's primitive cell and folds its bands.", "Without a U, the gap in r²SCAN+rVV10 of a compound with moments on an open d shell can be several times too narrow.", "With spin–orbit coupling a gap in r²SCAN+rVV10 is usually too narrow, so it needn't be nearer the real one than the gap without.", "The magnetic orders were compared without spin–orbit coupling, which is strong on Re, and can change which is lowest.", "r²SCAN+rVV10 can choose the wrong magnetic order, or give one to a crystal that really has none."], "structure": {"cell": {"a": 6.245, "b": 8.671, "c": 6.508, "beta": 95.54}, "sites": [["K", "2i", 0, 0.2595, 0], ["Hg", "1g", 0.5, 0, 0.5], ["Re", "1h", 0.5, 0.5, 0.5], ["Cl", "2m", 0.1745, 0, 0.2898], ["Cl", "2n", 0.1622, 0.5, 0.3079], ["Cl", "4o", 0.384, 0.3039, 0.718]], "relaxed_in": "r²SCAN+rVV10", "before_relaxation": {"source": "a calculated one from the Alexandria database", "space_group": "P2/m", "cell": {"a": 6.525, "b": 8.976, "c": 6.578, "beta": 95.68}, "sites": [["K", "2i", 0, 0.2628, 0], ["Hg", "1g", 0.5, 0, 0.5], ["Re", "1h", 0.5, 0.5, 0.5], ["Cl", "2m", 0.1885, 0, 0.2826], ["Cl", "2n", 0.1745, 0.5, 0.3061], ["Cl", "4o", 0.3846, 0.3091, 0.7134]]}}, "values": {"formation_energy_eV_per_atom": -1.359, "energy_above_hull_meV_per_atom": 78, "cohesive_energy_eV_per_atom": 3.12, "band_gap_eV": 1.73, "gap_is_direct": false, "least_direct_gap_eV": 1.78, "density_g_per_cm3": 3.54, "volume_Å3_per_atom": 29.23, "magnetic_order": "antiferromagnetic", "kind_of_order_is_decided_in_this_method": true, "net_moment_μB_per_formula_unit": 0.0, "formation_energy_with_spin_orbit_eV_per_atom": -1.352, "band_gap_with_spin_orbit_eV": 1.61, "dimensions_of_bonding": 3, "is_polar": false, "nearest_neighbours_Å": {"Hg–Cl": 2.34, "Re–Cl": 2.35, "K–Cl": 3.0}, "neighbours": {"K": "6 Cl (2 at 3.00, 2 at 3.07 and 2 at 3.18 Å) [KCl₆ octahedron, angles 76 to 102°]", "Hg": "6 Cl (2 at 2.34 and 4 at 3.11 Å, the nearest two 180° apart)", "Re": "6 Cl (2 at 2.35 and 4 at 2.37 Å) [ReCl₆ octahedron]", "Cl1": "1 Hg at 2.34 Å and 2 K at 3.07 Å", "Cl2": "1 Re at 2.35 Å and 2 K at 3.00 Å", "Cl3": "1 Re at 2.37 Å, 1 Hg at 3.11 Å and 1 K at 3.18 Å"}, "lowest_mixture_of_other_formulas": [{"formula": "K2ReCl6", "space_group": "Fm-3m", "share_of_atoms": 0.75, "formation_energy_eV_per_atom": -1.634, "structure_is_from": "the Materials Project"}, {"formula": "HgCl2", "space_group": "Pnma", "share_of_atoms": 0.25, "formation_energy_eV_per_atom": -0.845, "structure_is_from": "the Materials Project"}], "energy_above_that_mixture_meV_per_atom": 78}, "notes_on_the_results": {"notes": ["Through its 6 Cl, Hg shares edges with 2 Re. Through its 6 Cl, Re shares edges with 2 Hg. That count leaves out K."], "on_the_method": {"known_error": "On compounds with a large volume per atom in our tests, it missed measured formation enthalpies by 0.06 eV per atom and volumes by 1.7% on average. Its competing phases and elements may have used any of our builds. Put on one zero, their energies agreed within 0.13 meV per atom in nine of ten, but about one magnetic run in fifty ended in another state."}}, "run_times": {"relaxation_and_ground_state": ["The learned potential PET-MAD, first guess at the structure, which DFT may not use (12 atoms): 15 s on 4 vCPUs (AMD EPYC).", "r²SCAN+rVV10 single point, 5 runs (12 atoms): from 10 s (36 k-points, light settings) to 20 s (36 k-points, spin-polarised) on 4 vCPUs (Intel Xeon), summing to 75 s.", "r²SCAN+rVV10 single point, 9 runs (spin-polarised): from 9 s (24 atoms, 16 k-points, light settings) to 26 s (24 atoms, 54 k-points) on 16 vCPUs (Intel Xeon), summing to 2.4 min.", "r²SCAN+rVV10 relaxation (12 atoms, 36 k-points, spin-polarised, 4 steps): 10 s on 16 vCPUs (Intel Xeon).", "r²SCAN+rVV10 single point with band energies, 3 runs (24 atoms, spin-polarised): from 17 s (12 k-points, bands at 13 k-points) to 80 s (54 k-points, bands at 69 k-points) on 16 vCPUs (Intel Xeon), summing to 2.8 min.", "r²SCAN+rVV10+SOC single point with band energies, 2 runs (24 atoms, 12 k-points): 65 s (with a search for the band edges over many further k-points) and 78 s (bands at 13 k-points) on 16 vCPUs (Intel Xeon).", "Together these used 2.2 vCPU-hours."]}}